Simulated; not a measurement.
{"conductor": "Au (fcc)", "space_group": "Fm-3m (225)", "shape": "a free-standing (111) film", "atoms_in_the_bare_cut's_repeat": "Au17", "nominal_thickness_nm_at_r²SCAN's_lattice": 4.05, "series": ["The (111) films of Au (fcc)"], "about": "The ballistic conductance counts the channels that are open along the current, with the atoms at rest. It's the most that this perfect periodic structure could pass, with ideal contacts, and isn't a resistivity: a real line conducts far less once it's longer than a mean free path, and roughness can scatter its surface's states most.", "method": "Plane-wave PAW DFT in VASP, in r²SCAN, PBEsol, RPBE and PBEsol+SOC, at 450 eV, with the datasets Au, about 15 Å of vacuum and no dipole correction. The structure is r²SCAN's, and in PBEsol and RPBE it's scaled evenly to that method's own bulk volume, without being relaxed again. PBEsol+SOC adds spin–orbit coupling to PBEsol's converged potential, without further self-consistency. The self-consistent run, which gives the work function, has a Gaussian smearing of 0.06 eV, and k-points that span 96 Å or more. In its fixed potential we took the bands and their slopes at 102 k-points in r²SCAN. Our own script then continued each level linearly across its cell of that mesh, found the chemical potential at 300 K, and averaged the number of open channels over the electrons' energies. The bulk's values are calculated likewise, along the same direction. The nominal thickness is that of a layer that holds the conductor's atoms at the bulk's mean volume for an atom. The excess energy is at 0 K, over as much of the bulk crystal as its atoms make. 1 fΩ m² is 10⁻¹⁵ Ω m², and one quantum is 77.5 µS.", "structure_found_by": "It's a flat cut through the crystal. It keeps r²SCAN's bulk lattice along its plane, in the shortest repeat. PBEsol relaxed all its atoms, both as cut and from a shaken start with no symmetry. The shaken one ended no lower, to within 6 meV, so r²SCAN then relaxed the other. Longer repeats and other packings weren't searched, so it needn't be the lowest form, and a real film might reconstruct or break up. r²SCAN's relaxation has 0.1 eV of smearing, and k-points that span 40 Å or more. With those it also tried a start with parallel moments and one with mixed signs. No moment of 0.1 μB stayed that lowers the cell by 3 meV, so the final runs start with no spin.", "tests": "Our sums gave free electrons' exact conductance within 1% in one, two and three dimensions, but they can miscount at a node or a small gap, usually upwards, unless the mesh there is very fine. Several metals' bulk conductances are within about 1% of those that a second code, our DFT code, gave by another method, and CoSi's and CuAl2's within 3%. A finer mesh moved most tested bulks' by at most about 1%. In seven films, of Cu, Ru, Mo, NiAl, MoP, CoSi and NbAs, a cutoff of 600 eV, 5 Å more vacuum, denser k-points or a finer mesh for the bands moved r²SCAN's conductance by at most 1.1%, its excess energy by 0.4% and its work function by 0.03 eV (0.7%). ", "lab_check": "The conductance hasn't been checked against measurements. The work functions missed our check, on 24 clean faces of ten elements, in films of 1.5 nm or more, against Derry, Kern and Worth's recommended values (as arXiv:1902.07811 quotes them). On average r²SCAN's were 0.28 eV (5.9%) off, PBEsol's 0.20 eV (4.2%) and RPBE's 0.41 eV (8.7%), mostly too low, where our mark was 5%. Their changes between faces were 38 to 43% off, against a mark of 35%, though about 89% had the right sign.", "results": {"r²SCAN": {"ballistic_conductance_along": {"[10-1]": {"in_quanta_of_2e2_over_h_per_nm_of_width": 46.5, "per_area_of_the_cross_section_per_fOhm_m2": 0.89, "the_bulk's_per_fOhm_m2": 0.902, "over_the_bulk's": 0.986, "quanta_with_the_chemical_potential_shifted_by_eV": {"-0.2": 45.6, "-0.1": 46.0, "+0.1": 47.1, "+0.2": 47.4}, "conductivity_over_the_bulk's_if_all_states_had_one_lifetime": 0.946}, "[1-21]": {"in_quanta_of_2e2_over_h_per_nm_of_width": 43.3, "per_area_of_the_cross_section_per_fOhm_m2": 0.827, "the_bulk's_per_fOhm_m2": 0.865, "over_the_bulk's": 0.956, "quanta_with_the_chemical_potential_shifted_by_eV": {"-0.2": 42.2, "-0.1": 42.7, "+0.1": 43.8, "+0.2": 44.0}, "conductivity_over_the_bulk's_if_all_states_had_one_lifetime": 0.946}}, "density_of_states_at_the_chemical_potential_per_eV_and_atom_of_the_conductor": 0.276, "the_bulk's_density_of_states": 0.27, "work_function_eV": 5.17, "excess_energy_eV_per_atom": 0.047, "excess_energy_per_nominal_surface_J_m2": 0.87}, "PBEsol": {"lengths_scaled_by": 0.9891, "ballistic_conductance_along": {"[10-1]": {"in_quanta_of_2e2_over_h_per_nm_of_width": 47.1, "per_area_of_the_cross_section_per_fOhm_m2": 0.91, "the_bulk's_per_fOhm_m2": 0.918, "over_the_bulk's": 0.991, "quanta_with_the_chemical_potential_shifted_by_eV": {"-0.2": 46.0, "-0.1": 46.5, "+0.1": 47.3, "+0.2": 47.8}, "conductivity_over_the_bulk's_if_all_states_had_one_lifetime": 0.942}, "[1-21]": {"in_quanta_of_2e2_over_h_per_nm_of_width": 43.7, "per_area_of_the_cross_section_per_fOhm_m2": 0.846, "the_bulk's_per_fOhm_m2": 0.883, "over_the_bulk's": 0.958, "quanta_with_the_chemical_potential_shifted_by_eV": {"-0.2": 42.7, "-0.1": 43.2, "+0.1": 44.0, "+0.2": 44.4}, "conductivity_over_the_bulk's_if_all_states_had_one_lifetime": 0.942}}, "density_of_states_at_the_chemical_potential_per_eV_and_atom_of_the_conductor": 0.289, "the_bulk's_density_of_states": 0.284, "work_function_eV": 5.29, "excess_energy_eV_per_atom": 0.052, "excess_energy_per_nominal_surface_J_m2": 0.98}, "RPBE": {"lengths_scaled_by": 1.0173, "ballistic_conductance_along": {"[10-1]": {"in_quanta_of_2e2_over_h_per_nm_of_width": 45.6, "per_area_of_the_cross_section_per_fOhm_m2": 0.857, "the_bulk's_per_fOhm_m2": 0.873, "over_the_bulk's": 0.982, "quanta_with_the_chemical_potential_shifted_by_eV": {"-0.2": 44.7, "-0.1": 45.1, "+0.1": 46.2, "+0.2": 46.6}, "conductivity_over_the_bulk's_if_all_states_had_one_lifetime": 0.945}, "[1-21]": {"in_quanta_of_2e2_over_h_per_nm_of_width": 42.4, "per_area_of_the_cross_section_per_fOhm_m2": 0.798, "the_bulk's_per_fOhm_m2": 0.836, "over_the_bulk's": 0.954, "quanta_with_the_chemical_potential_shifted_by_eV": {"-0.2": 41.4, "-0.1": 41.9, "+0.1": 43.0, "+0.2": 43.3}, "conductivity_over_the_bulk's_if_all_states_had_one_lifetime": 0.945}}, "density_of_states_at_the_chemical_potential_per_eV_and_atom_of_the_conductor": 0.302, "the_bulk's_density_of_states": 0.295, "work_function_eV": 4.97, "excess_energy_eV_per_atom": 0.029, "excess_energy_per_nominal_surface_J_m2": 0.51}, "PBEsol+SOC": {"lengths_scaled_by": 0.9891, "ballistic_conductance_along": {"[10-1]": {"in_quanta_of_2e2_over_h_per_nm_of_width": 47.0, "per_area_of_the_cross_section_per_fOhm_m2": 0.908, "the_bulk's_per_fOhm_m2": 0.917, "over_the_bulk's": 0.991, "quanta_with_the_chemical_potential_shifted_by_eV": {"-0.2": 45.9, "-0.1": 46.5, "+0.1": 47.3, "+0.2": 47.5}, "conductivity_over_the_bulk's_if_all_states_had_one_lifetime": 0.939}, "[1-21]": {"in_quanta_of_2e2_over_h_per_nm_of_width": 43.7, "per_area_of_the_cross_section_per_fOhm_m2": 0.846, "the_bulk's_per_fOhm_m2": 0.884, "over_the_bulk's": 0.957, "quanta_with_the_chemical_potential_shifted_by_eV": {"-0.2": 42.7, "-0.1": 43.2, "+0.1": 44.0, "+0.2": 44.2}, "conductivity_over_the_bulk's_if_all_states_had_one_lifetime": 0.939}}, "density_of_states_at_the_chemical_potential_per_eV_and_atom_of_the_conductor": 0.307, "the_bulk's_density_of_states": 0.3}}, "agreement_on_the_conductance_per_area": {"[10-1]": {"range_across_methods_as_percent_of_their_mean": 6, "it_is": "within 3% of the bulk's in at least one method"}, "[1-21]": {"range_across_methods_as_percent_of_their_mean": 6, "it_is": "below the bulk's in every method"}}, "inside_the_film": {"about": "In r²SCAN. The shares of the conductance along [10-1] weigh each state by its projections on the atoms' spheres, which favour d orbitals.", "layers": 17, "spacings_of_the_top_layers_in_the_bulk_and_here_A": [[2.383, 2.41], [2.383, 2.363], [2.383, 2.363]], "percent_of_the_conductance_by_layer_from_the_top": [["Au", 6.3], ["Au", 5.8], ["Au", 5.8], ["Au", 5.8], ["Au", 5.8], ["Au", 5.8], ["Au", 5.9], ["Au", 5.9], ["Au", 5.9], ["Au", 5.9], ["Au", 5.9], ["Au", 5.9], ["Au", 5.8], ["Au", 5.8], ["Au", 5.8], ["Au", 5.8], ["Au", 6.3]], "surface_states": {"about": "States with over three quarters of their weight within 5 Å of the outermost atoms. We haven't tested which of them are topological.", "percent_of_the_conductance": 0, "percent_of_the_atoms_that_lie_there": 35}}, "structure_in_r²SCAN": {"repeat_A": [[2.9184, 0.0, 0.0], [1.4592, 2.5274, 0.0]], "currents'_directions": {"[10-1]": [1.0, 0.0, 0.0], "[1-21]": [0.0, -1.0, 0.0]}, "atoms_A": [["Au", 1.459, 0.842, 7.58], ["Au", 0.0, 0.0, 9.989], ["Au", 2.918, 1.685, 12.353], ["Au", 1.459, 0.842, 14.716], ["Au", 0.0, 0.0, 17.086], ["Au", 2.918, 1.685, 19.451], ["Au", 1.459, 0.842, 21.82], ["Au", 0.0, 0.0, 24.183], ["Au", 2.918, 1.685, 26.55], ["Au", 1.459, 0.842, 28.917], ["Au", 0.0, 0.0, 31.28], ["Au", 2.918, 1.685, 33.649], ["Au", 1.459, 0.842, 36.014], ["Au", 0.0, 0.0, 38.384], ["Au", 2.918, 1.685, 40.747], ["Au", 1.459, 0.842, 43.111], ["Au", 0.0, 0.0, 45.52]]}, "run_times": ["r²SCAN relaxation of a bulk crystal, in VASP, 2 runs (1 atoms): 11 to 29 s each on 16 vCPUs (AMD EPYC, Intel Xeon).", "r²SCAN bands of a bulk crystal, in VASP (1 atoms): 140 s on 16 vCPUs (AMD EPYC).", "PBEsol relaxation of a bulk crystal, in VASP, 2 runs (1 atoms): 5 to 12 s each on 16 vCPUs (AMD EPYC).", "PBEsol bands of a bulk crystal, in VASP (1 atoms): 50 s on 16 vCPUs (AMD EPYC).", "RPBE relaxation of a bulk crystal, in VASP, 2 runs (1 atoms): 8 to 11 s each on 16 vCPUs (AMD EPYC).", "RPBE bands of a bulk crystal, in VASP (1 atoms): 76 s on 16 vCPUs (Intel Xeon).", "PBEsol bands with spin–orbit coupling of a bulk crystal, in VASP (1 atoms): 169 s on 16 vCPUs (Intel Xeon).", "PBEsol relaxation of a film, in VASP, 2 runs (17 atoms): 2,967 to 5,256 s each on 16 vCPUs (AMD EPYC, Intel Xeon).", "r²SCAN relaxation of a film, in VASP (17 atoms): 5,875 s on 16 vCPUs (AMD EPYC).", "r²SCAN single point of a film, in VASP, 2 runs (17 atoms): 1,153 to 1,560 s each on 16 vCPUs (AMD EPYC).", "r²SCAN bands of a film, in VASP (17 atoms): 3,254 s on 16 vCPUs (AMD EPYC).", "r²SCAN single point of a bulk crystal, in VASP (1 atoms): 215 s on 16 vCPUs (AMD EPYC).", "PBEsol bands of a film, in VASP (17 atoms): 975 s on 16 vCPUs (AMD EPYC).", "PBEsol single point of a bulk crystal, in VASP (1 atoms): 62 s on 16 vCPUs (AMD EPYC).", "RPBE bands of a film, in VASP (17 atoms): 1,649 s on 16 vCPUs (AMD EPYC).", "RPBE single point of a bulk crystal, in VASP (1 atoms): 89 s on 16 vCPUs (AMD EPYC).", "PBEsol bands with spin–orbit coupling of a film, in VASP (17 atoms): 3,334 s on 16 vCPUs (AMD EPYC)."]}